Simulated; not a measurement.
{"formula": "DySBr", "space_group": "Pmmn", "property": "Seebeck coefficient against doping and temperature", "of": {"carriers": "electrons"}, "method": {"name": "Boltzmann equation at a constant relaxation time, on r²SCAN's bands with spin–orbit coupling and without rVV10", "program": "VASP 6.6.1 and BoltzTraP2 26.3.1", "known_error": "In our only tests with gaps over 1 eV in r²SCAN, on three oxides and TiCoSb, whose gaps reach 2.2 eV, it fell short of all 14 measured coefficients, typically by a third."}, "notes": ["The bands are VASP's, with its own PAW files, since our DFT code can't give spin–orbit coupling with the PAW files that we made to hold 4f in the core. So their gap without the coupling can differ from the ground state's.", "BoltzTraP2 interpolated the bands from 337 k-points that symmetry leaves distinct, and misses further points near the edges by about 1 meV.", "Each mass is that of one parabolic band with as many electrons and the same conductivity or Seebeck coefficient.", "The values without an axis are for grains of all orientations side by side.", "While one sign of carrier conducts, the coefficient depends on how the relaxation time changes with energy, and not on its length. The second set of values has scattering in proportion to the density of states, which in doped crystals missed measurements by more, nearly always falling short, and sometimes had the wrong sign.", "Doping only moves the Fermi level in the static crystal's bands, which is crude at 10²¹ per cm³. Phonon drag and polarons are left out, and whether the crystal can be so doped or so heated isn't calculated.", "The remaining notes are on the crystal's structure and ground state.", "Dy is calculated as trivalent, with its 4f electrons held in the core, so their moment and levels are left out. Its PAW file is pslibrary's, regenerated with an added f projector that was set by agreement with VASP.", "The gap in r²SCAN+rVV10 is usually too narrow, but the 4f levels that are left out, above all Pr's and Tb's, can really lie inside a wide gap, and make the real one narrower still."], "structure": {"origin_choice": 2, "cell": {"a": 4.049, "b": 5.351, "c": 7.995}, "sites": [["Dy", "2a", 0.25, 0.25, 0.1414], ["S", "2b", 0.25, 0.75, 0.0886], ["Br", "2b", 0.25, 0.75, 0.6163]], "relaxed_in": "r²SCAN+rVV10", "starting_structure": "a calculated one from the Materials Project"}, "values": {"net_doping_per_cm3": [1e+18, 1e+19, 1e+20, 1e+21], "seebeck_coefficient_microvolt_per_K": {"300 K": [-519, -328, -185, -95], "600 K": [-698, -501, -314, -156], "900 K": [-770, -572, -377, -194]}, "seebeck_coefficient_with_scattering_by_density_of_states_microvolt_per_K": {"300 K": [-412, -219, -53, -42], "600 K": [-549, -352, -170, -86], "900 K": [-646, -449, -260, -130]}, "seebeck_coefficient_by_axis_microvolt_per_K": {"a": {"300 K": [-508, -317, -169, -88], "600 K": [-679, -482, -296, -147], "900 K": [-756, -558, -363, -185]}, "b": {"300 K": [-578, -390, -256, -122], "600 K": [-764, -567, -373, -189], "900 K": [-816, -618, -420, -224]}, "c": {"300 K": [-508, -317, -168, -66], "600 K": [-658, -461, -273, -110], "900 K": [-717, -518, -323, -138]}}, "conductivity_over_relaxation_time_1e18_per_ohm_m_s": {"300 K": [0.036, 0.35, 3.1, 23], "600 K": [0.027, 0.27, 2.6, 23], "900 K": [0.024, 0.24, 2.4, 22]}, "conductivity_over_relaxation_time_by_axis_1e18_per_ohm_m_s": {"a": {"300 K": [0.06, 0.59, 5.0, 31], "600 K": [0.04, 0.39, 3.7, 30], "900 K": [0.033, 0.33, 3.2, 29]}, "b": {"300 K": [0.017, 0.17, 1.8, 24], "600 K": [0.022, 0.22, 2.3, 26], "900 K": [0.026, 0.26, 2.6, 28]}, "c": {"300 K": [0.031, 0.3, 2.6, 15], "600 K": [0.019, 0.19, 1.8, 13], "900 K": [0.014, 0.14, 1.3, 10]}}, "fermi_level_above_the_conduction_band_bottom_eV": {"300 K": [-0.08, -0.02, 0.06, 0.17], "600 K": [-0.25, -0.13, -0.01, 0.15], "900 K": [-0.46, -0.28, -0.09, 0.11]}, "conductivity_mass_in_electron_masses": {"300 K": [0.78, 0.79, 0.89, 1.2], "600 K": [1.0, 1.0, 1.1, 1.2], "900 K": [1.2, 1.2, 1.2, 1.3]}, "seebeck_mass_in_electron_masses": {"300 K": [1.2, 1.3, 1.8, 3.4], "600 K": [2.4, 2.5, 2.6, 3.2], "900 K": [2.8, 2.8, 2.9, 3.0]}, "highest_power_factor_over_relaxation_time_1e10_W_per_m_K2_s": {"300 K": 21, "600 K": 56, "900 K": 85}, "doping_at_that_power_factor_per_cm3": {"300 K": 1e+21, "600 K": 1e+21, "900 K": 1e+21}, "seebeck_coefficient_at_that_power_factor_microvolt_per_K": {"300 K": -95, "600 K": -156, "900 K": -194}, "with_a_coefficient_of_at_least_100_microvolt_per_K": {"highest_power_factor_over_relaxation_time_1e10_W_per_m_K2_s": {"300 K": 21}, "doping_at_that_power_factor_per_cm3": {"300 K": 9e+20}, "seebeck_coefficient_at_that_power_factor_microvolt_per_K": {"300 K": -101}}, "gap_of_these_bands_eV": 3.15}, "ground_state": {"method": "r²SCAN+rVV10", "program": "our DFT code", "energy_above_hull_meV_per_atom": 0, "magnetic_order_without_4f_moments": "none"}, "notes_on_the_results": {"notes": ["The bands have a gap of 3.15 eV, against a gap of 3.21 eV without spin–orbit coupling. The 4f electrons of Dy are held in the core. That leaves out their moments, which would scatter the carriers, and their levels, which may lie in the gap and trap them.", "Within 0.3 eV of their bottom, the conduction bands have minima at Γ (one valley), at a point near k = (0.42, 0.1, 0) (4 valleys, 0.10 eV higher) and at a point near k = (0.5, 0.1, 0) (2 valleys, 0.18 eV higher). Here k is in the reciprocal axes of the conventional cell. Valleys with a barrier of under 15 meV between them count as one.", "The highest power factor is sought among the dopings of 10¹⁷ to 10²¹ per cm³ that give the coefficient the carriers' own sign, and leave the Fermi level within 0.5 eV of the gap. At 300, 600 and 900 K it is still rising at one of those limits. At 300 K its coefficient is under 100 μV/K in size, so the carriers' own conduction of heat would leave a poor thermoelectric."]}, "run_times": {"this_property": ["VASP, r²SCAN single point, 2 runs (6 atoms): 29 s (36 k-points, light settings) and 69 s (108 k-points) on 4 vCPUs (AMD EPYC).", "VASP, r²SCAN single point with band energies (6 atoms, 48 k-points, bands at 88 k-points): 2.7 min on 4 vCPUs (AMD EPYC).", "VASP, r²SCAN+SOC single point with band energies, 3 runs (6 atoms, 48 k-points): from 3.8 min (bands at 54 k-points) to 8.7 min (bands at 191 k-points) on 16 vCPUs, summing to 20 min.", "BoltzTraP2, band interpolation and Boltzmann transport (6 atoms, 8 bands, 337 irreducible k-points): 6 s on 4 vCPUs (AMD EPYC).", "BoltzTraP2, band interpolation and search for valleys (6 atoms, 8 bands, 337 irreducible k-points): 3 s on 4 vCPUs (AMD EPYC).", "Together these used 5.7 vCPU-hours."]}}